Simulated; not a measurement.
{"reaction": "HfBr4 + NH3 → HfBr3(NH2) + HBr", "what": "Exchange of Br in hafnium tetrabromide with NH3, in the gas", "ligands": {"NH2": "amido"}, "about": "Each species is calculated as one uncharged molecule in vacuum, in its lowest form found, whatever its form in a real solid, liquid or vapour. Molecules are chosen to fill series, and some have never been made.", "series": ["Exchange of Br in MBr4 with NH3, in the gas", "Exchange of X in HfX4 with NH3, in the gas", "Exchange of Br in HfBr4 with a co-reactant, in the gas"], "method": {"program": "The DFT code, in Gaussian basis sets, with all electrons and scalar relativity (X2C).", "structures": "Shapes, conformers and spins were searched with the learned potential OrbMol-v2. The lowest few of each spin were then relaxed in PBE0-D3(BJ), which also gave the harmonic vibrations. That used x2c-TZVPPall on C and H, and the energies' basis on other atoms.", "energies": "Single points on those structures, each with a search for lower electronic states, in x2c-TZVPPall (quadruple zeta from K on) with added diffuse functions, and with no counterpoise correction. Open shells are unrestricted, and so is a singlet where that lowers it. Each species has the spin that is lowest in ωB97M-V, which is the main method. ωB97M(2) is a double hybrid.", "CCSD(T)": "On restricted Hartree–Fock orbitals, in x2c-TZVPPall, plus MP2's change on going to x2c-QZVPPall with added diffuse functions. Hf to Hg instead have cc-pwCVTZ-PP and cc-pwCVQZ-PP, with core potentials. The valence is correlated, with any shells just under it, and the rest is frozen. It isn't extrapolated to a complete basis.", "thermal_terms": "An ideal gas at 1 bar, of rigid rotors with PBE0-D3(BJ)'s unscaled harmonic vibrations. The entropy of modes under about 100 cm⁻¹ is damped by Grimme's formula. Only one conformer counts, so entropies and free energies of floppy molecules are rough. All the methods share these terms, and the spin–orbit shift.", "charges_and_bond_orders": "Intrinsic charges and spin populations come from the DFT code's own form of intrinsic atomic orbitals, and bond orders are Wiberg–Mayer indices in similar orbitals.", "spin_orbit_coupling": "Its shift is that of self-consistent two-component PBE0, in a triple-zeta basis with spin–orbit core potentials on heavy atoms. A light degenerate radical has its first-order lowering instead, and a free F, Cl or Br atom has its hydride's shift plus that lowering (an atom's from the DFT code's built-in PBE atom)."}, "check_against_measurements": "This reaction counts as unchecked, as the check had too few cases like it. On 30 measured exchange enthalpies (nearly all the mean, per ligand, of replacing all of a centre's halides, methyls or hydrides with HF or water), ωB97M-V is off by a mean of 5 kJ/mol (11%), and passes the marks that were set beforehand.", "check_of_the_search": "Of 139 random reactions that were searched again, with 2.5 times the effort and other random starts, 0 of 263 species and 2 of 32 saddles came out over 4 kJ/mol lower. The largest fall in a barrier was 41 kJ/mol (13%). The reaction enthalpies moved by a mean of 0.1 kJ/mol (0.04%). That leaves out 1 whose repeat hadn't ended.", "products_less_reactants": {"enthalpy_at_298_K_kJ_per_mol": {"ωB97M-V": 69.6, "PBE0-D3(BJ)": 75.7, "r²SCAN-D4": 74.2, "ωB97M(2)": 77.4, "CCSD(T)": 73.9}, "agreement": "The 5 values agree on its sign. They span 8 kJ/mol, or 11% of ωB97M-V's.", "its_parts_kJ_per_mol": {"ωB97M-V electronic energy": 81.9, "spin–orbit shift": 0.3, "PBE0-D3(BJ) zero-point energy": -13.2, "heating to 298 K": 0.6}, "PBE0-D3(BJ)_entropy_at_298_K_J_per_mol_K": 29, "ωB97M-V_Gibbs_energy_at_1_bar_kJ_per_mol": {"298 K": 61, "500 K": 54, "700 K": 46}, "D3(BJ)_dispersion's_part_of_PBE0's_value_kJ_per_mol": 1.6}, "barrier": {"path": "One step, in the reactant's spin, in which one molecule of the co-reactant binds to the centre, and passes a hydrogen to the leaving ligand's donor atom. No other mechanism was searched, and one may be faster. Any complex of the two reactants isn't calculated here. Where a Lewis acid meets a base such as NH3 or H2O, the barrier from their complex can be higher by 100 kJ/mol or more.", "search": "It's the lowest found in 16 tries with the learned potential OrbMol-v2, refined in PBE0-D3(BJ). It was followed downhill to both sides in PBE0-D3(BJ) too.", "check_against_measurements": "This kind of step is unchecked, as the check had no such case. A check on 9 measured activation energies (of β-hydride elimination from alkyls of B, Al and Ga, and of the decay of SiH4, Si2H6 and GeH4) missed its marks, as only 5 gave a saddle in PBE0. With ωB97M-V added for such saddles, 9 of the same cases give one, and ωB97M-V is off by a mean of 10 kJ/mol (6.3%), and most on Si2H6, whose saddle lies under its products. Its changes between like molecules are 83% off, and too few are clear for a verdict.", "from_the_separate_reactants_to_the_saddle_without_tunnelling": {"enthalpy_at_298_K_kJ_per_mol": {"ωB97M-V": 73.3, "PBE0-D3(BJ)": 65.3, "r²SCAN-D4": 63.1, "ωB97M(2)": 79.6, "CCSD(T)": 76.1}, "agreement": "The 5 values agree on its sign. They span 17 kJ/mol, or 23% of ωB97M-V's.", "its_parts_kJ_per_mol": {"ωB97M-V electronic energy": 85.7, "spin–orbit shift": 0.4, "PBE0-D3(BJ) zero-point energy": -8.8, "heating to 298 K": -4.1}, "PBE0-D3(BJ)_entropy_at_298_K_J_per_mol_K": -131, "ωB97M-V_Gibbs_energy_at_1_bar_kJ_per_mol": {"298 K": 112, "500 K": 140, "700 K": 166}, "D3(BJ)_dispersion's_part_of_PBE0's_value_kJ_per_mol": -10.2}, "saddle_in_PBE0-D3(BJ)": {"imaginary_wavenumber_cm⁻¹": 148, "breaking": [{"bond": "N–H", "length_Å": 1.592, "order": 0.23}, {"bond": "Hf–Br", "length_Å": 3.496, "order": 0.12}], "forming": [{"bond": "Br–H", "length_Å": 1.531, "order": 0.7}, {"bond": "Hf–N", "length_Å": 2.051, "order": 0.87}], "moving_hydrogen's_intrinsic_charge_e": 0.18, "centre's_intrinsic_charge_e": 1.19, "atoms_Å": "Hf 0.000 0.000 0.000; Br -3.087 -0.935 -1.347; Br 2.316 0.741 0.366; Br -1.392 1.710 1.084; Br -0.065 -2.311 0.833; N -0.239 0.049 -2.036; H -1.742 -0.456 -1.898; H -0.316 0.922 -2.545; H 0.198 -0.635 -2.643"}}, "rates": {"method": "Transition-state theory for this one path, with no tunnelling or recrossing, for a free precursor molecule in 100 Pa of the co-reactant. It's capped where the step or its reverse would outrun the collisions of hard spheres 5 Å across. Where the two bind by over about 90 kJ/mol, most of the precursor can be held as their complex, and reacts more slowly than this. It's the forward rate alone, in the high-pressure limit, so a small molecule at a reactor's pressure can be far slower, and a surface far faster. The rates aren't checked against measurements, and an error of 10 kJ/mol changes one 8-fold at 300 °C. The methods share their entropies, whose error can be tenfold too, and isn't in the spread.", "200 °C": {"log10_of_the_rate_per_s": {"ωB97M-V": -5.0, "PBE0-D3(BJ)": -4.1, "r²SCAN-D4": -3.9, "ωB97M(2)": -5.7, "CCSD(T)": -5.3}, "spread_across_methods_in_powers_of_ten": 1.8, "in_ωB97M-V": {"set_by": "the saddle", "ΔH_kJ_per_mol": 74, "log10_of_the_prefactor_of_exp(−ΔH/RT)_per_s": 3.2}}, "300 °C": {"log10_of_the_rate_per_s": {"ωB97M-V": -3.5, "PBE0-D3(BJ)": -2.8, "r²SCAN-D4": -2.6, "ωB97M(2)": -4.1, "CCSD(T)": -3.8}, "spread_across_methods_in_powers_of_ten": 1.5, "in_ωB97M-V": {"set_by": "the saddle", "ΔH_kJ_per_mol": 75, "log10_of_the_prefactor_of_exp(−ΔH/RT)_per_s": 3.3}}, "400 °C": {"log10_of_the_rate_per_s": {"ωB97M-V": -2.5, "PBE0-D3(BJ)": -1.9, "r²SCAN-D4": -1.7, "ωB97M(2)": -3.0, "CCSD(T)": -2.7}, "spread_across_methods_in_powers_of_ten": 1.3, "in_ωB97M-V": {"set_by": "the saddle", "ΔH_kJ_per_mol": 77, "log10_of_the_prefactor_of_exp(−ΔH/RT)_per_s": 3.5}}}, "species": [{"species": "HfBr4", "name": "hafnium tetrabromide", "formula": "Br4Hf", "spin": "singlet", "starts_relaxed": {"by the learned potential": 16, "by DFT, until clearly higher": 3}, "in_PBE0-D3(BJ)": {"bonds_to_the_centre": [{"ligand": "Br", "count": 4, "distances_Å": {"Hf–Br": 2.448}, "bond_order": 1.13, "relaxed_force_constant_N_per_m": 223, "ligand's_intrinsic_charge_e": -0.26}], "angles_degrees": {"Br–Hf–Br": [109, 110]}, "centre's_charge_e": {"intrinsic": 1.05, "Bader": 2.27}, "dipole_moment_D": 0.0, "highest_filled_level_eV": -8.84, "orbital_gap_eV": 6.58, "zero_point_energy_kJ_per_mol": 8.3, "entropy_at_298_K_J_per_mol_K": 402, "strongest_harmonic_infrared_bands_[cm⁻¹,km/mol]": [[275, 135]], "atoms_Å": "Hf 0.000 0.000 0.000; Br -1.621 -1.117 -1.455; Br 2.182 0.061 -1.109; Br -0.751 2.286 0.452; Br 0.190 -1.232 2.108"}}, {"species": "NH3", "name": "ammonia", "formula": "H3N", "smiles": "N", "spin": "singlet"}, {"species": "HfBr3(NH2)", "name": "amidotribromohafnium", "formula": "H2Br3HfN", "spin": "singlet", "starts_relaxed": {"by the learned potential": 24, "by DFT, until clearly higher": 3}, "in_PBE0-D3(BJ)": {"bonds_to_the_centre": [{"ligand": "Br", "count": 3, "distances_Å": {"Hf–Br": 2.476}, "bond_order": 1.03, "relaxed_force_constant_N_per_m": 205, "ligand's_intrinsic_charge_e": -0.33}, {"ligand": "NH2", "count": 1, "distances_Å": {"Hf–N": 1.977}, "bond_order": 1.16, "relaxed_force_constant_N_per_m": 376, "ligand's_intrinsic_charge_e": -0.25}], "angles_degrees": {"Br–Hf–Br": [109, 110, 114], "Br–Hf–N": [106, 107, 109]}, "centre's_charge_e": {"intrinsic": 1.19, "Bader": 2.35}, "dipole_moment_D": 2.56, "highest_filled_level_eV": -8.15, "orbital_gap_eV": 6.35, "zero_point_energy_kJ_per_mol": 69.9, "entropy_at_298_K_J_per_mol_K": 425, "strongest_harmonic_infrared_bands_[cm⁻¹,km/mol]": [[268, 78], [481, 167], [666, 88], [1532, 69], [3562, 90]], "atoms_Å": "Hf 0.000 0.000 0.000; Br -0.398 -2.119 -1.217; Br -2.114 1.269 0.148; Br 1.060 -0.449 2.181; N 1.279 1.103 -1.029; H 1.041 1.696 -1.812; H 2.275 1.154 -0.864"}}, {"species": "HBr", "name": "hydrogen bromide", "formula": "HBr", "smiles": "Br", "spin": "singlet"}], "run_times": ["search over shapes, conformers and spins, with the learned potential OrbMol-v2, 4 runs (2 to 7 atoms): 10 to 30 s each on 4 vCPUs (AMD EPYC).", "PBE0-D3(BJ) relaxations and vibrations, in the DFT code, 2 runs (5 to 7 atoms): 403 to 619 s each on 8 vCPUs (AMD EPYC).", "single points in four functionals, with PBE0's charges and bond orders, in the DFT code, 3 runs (5 to 9 atoms): 71 to 94 s each on 8 vCPUs (AMD EPYC).", "PBE0-D3(BJ) relaxations and vibrations, in the DFT code, 2 runs (2 to 4 atoms): 6 to 7 s each on 4 vCPUs (AMD EPYC).", "single points in four functionals, with PBE0's charges and bond orders, in the DFT code, 2 runs (2 to 4 atoms): 10 to 15 s each on 4 vCPUs (AMD EPYC).", "PBE0 single points without and with spin–orbit coupling, in the DFT code, 4 runs (2 to 7 atoms): 3 to 11 s each on 4 vCPUs (AMD EPYC).", "CCSD(T) in a triple-zeta basis, and MP2 in a quadruple-zeta one, in the DFT code, 3 runs (5 to 9 atoms): 117 to 318 s each on 16 vCPUs (AMD EPYC).", "CCSD(T) in a triple-zeta basis, and MP2 in a quadruple-zeta one, in the DFT code, 2 runs (2 to 4 atoms): 3 s each on 4 vCPUs (AMD EPYC).", "search for the saddle point, with the learned potential OrbMol-v2 (9 atoms): 81 s on 4 vCPUs (AMD EPYC).", "PBE0-D3(BJ) saddle search and vibrations, in the DFT code (9 atoms): 1,024 s on 8 vCPUs (AMD EPYC).", "PBE0 single points without and with spin–orbit coupling, in the DFT code (9 atoms): 12 s on 8 vCPUs (AMD EPYC)."]}